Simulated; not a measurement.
{"formula": "Na2AgYF6", "space_group": "P2_1/c", "property": "electric field gradients and quadrupole couplings", "method": {"name": "r²SCAN", "program": "dft", "known_error": "In our tests on 74 crystals, 83 quadrupole couplings of various elements lay typically 10% from the measured ones, and within 25% four times in five, though small ones can be far off."}, "notes": ["The gradients are for atoms at rest. Vzz is the tensor's principal value of largest size. A coupling is the size of eQVzz/h, for the isotope's tabulated quadrupole moment Q (Stone, IAEA, INDC(NDS)-0833, 2021). A site's number counts its element's sites in the structure's order.", "The remaining notes are on the crystal's structure and ground state.", "r²SCAN puts Cu's and Ag's filled d levels too high, so such a compound's gap is typically 1 to 2 eV too narrow, and can close."], "caution": "Some of these results are doubtful; see the notes after them.", "structure": {"cell": {"a": 5.833, "b": 5.95, "c": 10.374, "beta": 123.08}, "sites": [["Na", "4e", 0.21, 0.0302, 0.7148], ["Ag", "2a", 0, 0, 0], ["Y", "2d", 0.5, 0, 0.5], ["F", "4e", 0.1492, 0.1697, 0.475], ["F", "4e", 0.2013, 0.7345, 0.3706], ["F", "4e", 0.4413, 0.1436, 0.2918]], "relaxed_in": "r²SCAN", "starting_structure": "a calculated one from the Alexandria database"}, "values": {"sites": {"Na": {"Vzz_1e21_V_per_m2": -1.01, "asymmetry": 0.46, "Vzz_axis": "at 15° to its shortest bond (to F)", "isotope": "23Na", "quadrupole_coupling_size_MHz": 2.54, "highest_NQR_line_MHz": 1.31}, "Ag": {"Vzz_1e21_V_per_m2": -10.9, "asymmetry": 0.75}, "Y": {"Vzz_1e21_V_per_m2": -5.34, "asymmetry": 0.93}, "F1": {"Vzz_1e21_V_per_m2": 4.47, "asymmetry": 0.14}, "F2": {"Vzz_1e21_V_per_m2": 1.34, "asymmetry": 0.59}, "F3": {"Vzz_1e21_V_per_m2": -0.59, "asymmetry": 0.9}}}, "ground_state": {"method": "r²SCAN", "program": "dft", "energy_above_hull_meV_per_atom": 87, "magnetic_order": "none"}, "notes_on_the_results": {"notes": ["Where the asymmetry is near 1, Vzz's sign and axis say little."]}, "run_times": {"this_property": ["r²SCAN single point with electric field gradients (20 atoms, 140 k-points): 15 s on 16 vCPUs (Intel Xeon)."]}}